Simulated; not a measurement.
{"material": "monolayer MoSe₂ on Ru(10-10)", "family": "contacts to monolayer semiconductors", "design": {"channel": "MoSe2", "contact": "Ru", "face": "(10-10)"}, "system": "monolayer MoSe₂ on Ru(10-10)", "channel": "MoSe₂", "contact": "Ru", "contact_structure": "hcp", "contact_face": "(10-10)", "method": "One unstrained sheet on a slab of the contact, relaxed in r²SCAN+rVV10 by our DFT code, with 0.1 eV of Gaussian smearing, from a structure that the learned potential PET-MAD had chosen and relaxed. The free sheet's HSE06 band edges, with spin–orbit shifts from r²SCAN in VASP, are placed by the electrostatic potential at the sheet's innermost atoms. The values are the cells' weighted mean.", "check_against_measurements": {"summary": "Against published spectra of 18 monolayers on clean conductors (such as those of Bruix et al.), hole barriers were 0.20 eV off (root mean square, and 0.64 at worst), and the change from one channel to another 0.13 eV off, while three monolayer transistors' electron barriers (Xing et al. and Liu et al.) were 0.16 to 0.63 eV under the calculated ones. The change from one contact to another is much less sure: in those spectra it was 0.23 eV off, no better than predicting no change (0.20), and in devices, mostly of thicker flakes that were calculated as one sheet, it was 0.34 eV off against 0.42, a gain that rests on one laboratory's series, with only 5 of 14 large calculated changes measured at half their size or more. One more measured contact gave no result, as its relaxation didn't settle. A later comparison, with one spectrum each of MoSSe, WSSe, PtTe₂, phosphorene, arsenene and PbI₂ (such as that of Sakano et al.), was worse: their hole barriers were 0.38 eV off (0.73 for phosphorene), and a change of channel 0.41 eV, against 0.73 for predicting none. Beyond those, only the dichalcogenides of Mo and W, PtSe₂, InSe and GaSe were compared. The other properties, the metallic compounds and most of the other contacts weren't.", "properties": {"electron barrier": {"bar": "missed, with an error of 0.23 eV in a change of contact in spectra, against 0.20 for predicting no change, though it met the bar in devices and, over all the spectra, for a change of channel", "least_change_taken_as_resolved": "0.45 eV"}, "hole barrier": {"bar": "missed, with an error of 0.23 eV in a change of contact in spectra, against 0.20 for predicting no change, though it met the bar in devices and, over all the spectra, for a change of channel", "least_change_taken_as_resolved": "0.45 eV"}}, "failed": {"a barrier's change between two contacts, against spectra": "an error in a change of 0.23 eV, against a bar of 0.40 and 0.20 for predicting no change, though it beat that against devices"}}, "limits": "This is an ideal, clean and static contact to an undoped sheet, unlike a metal that is evaporated straight onto one. The free sheet's edges are moved rigidly, which leaves out the contact's screening of the gap and the mixing of their states. Barriers read from transistors can be far lower. Only pure Fe, Co and Ni have spin, and no charge density wave is looked for, though a contact's free top layer can relax into one. The sheet can shift one thin slab's work function by up to about 0.3 eV.", "caution": "Some of these results are doubtful; see the notes after them.", "definitions": "The electron barrier is the sheet's conduction edge less the Fermi level, and the hole barrier the Fermi level less its valence edge. The spacing is between the two facing planes of atoms. The work of separation parts the two without letting either relax.", "free_sheet": {"structure": "2H", "lattice_A": [3.304, 3.304], "ionisation_energy_eV": 5.622, "electron_affinity_eV": 3.817}, "values": {"electron_barrier_eV": 0.831, "hole_barrier_eV": 0.974, "work_function_of_slab_underside_eV": 4.828, "vacuum_level_change_on_adding_sheet_eV": -0.243, "rigid_work_of_separation_J_per_m2": 1.519, "spacing_between_outer_planes_A": 2.262}, "cells": [{"contact_thickness": "8 planes", "contact_strains": [0.0293, -0.0212], "area_A2": 103.97, "weight": 0.5, "values": {"electron_barrier_eV": 0.827, "hole_barrier_eV": 0.978, "work_function_of_slab_underside_eV": 4.809, "vacuum_level_change_on_adding_sheet_eV": -0.229, "rigid_work_of_separation_J_per_m2": 1.538, "spacing_between_outer_planes_A": 2.261}, "largest_force_eV_per_A": 0.018, "structure_from_learned_potential": {"cell_A": [[-1.652, 8.583, 0.0], [-11.563, -2.861, 0.0], [0.0, 0.0, 27.306]], "symbols": ["Mo", "Se", "Se", "Mo", "Se", "Se", "Mo", "Se", "Se", "Mo", "Se", "Se", "Mo", "Se", "Se", "Mo", "Se", "Se", "Mo", "Se", "Se", "Mo", "Se", "Se", "Mo", "Se", "Se", "Mo", "Se", "Se", "Mo", "Se", "Se", "Ru", "Ru", "Ru", "Ru", "Ru", "Ru", "Ru", "Ru", "Ru", "Ru", "Ru", "Ru", "Ru", "Ru", "Ru", "Ru", "Ru", "Ru", "Ru", "Ru", "Ru", "Ru", "Ru", "Ru", "Ru", "Ru", "Ru", "Ru", "Ru", "Ru", "Ru", "Ru", "Ru", "Ru", "Ru", "Ru", "Ru", "Ru", "Ru", "Ru", "Ru", "Ru", "Ru", "Ru", "Ru", "Ru", "Ru", "Ru", "Ru", "Ru", "Ru", "Ru", "Ru", "Ru", "Ru", "Ru", "Ru", "Ru", "Ru", "Ru", "Ru", "Ru", "Ru", "Ru", "Ru", "Ru", "Ru", "Ru", "Ru", "Ru", "Ru", "Ru"], "positions_A": [[-11.865, 7.49, 18.586], [-11.826, 9.407, 20.238], [-11.909, 9.419, 16.93], [-13.53, 10.373, 18.648], [-13.504, 12.269, 20.306], [-13.54, 12.251, 16.966], [-8.563, 7.47, 18.538], [-8.548, 9.397, 20.172], [-8.552, 9.366, 16.817], [-10.202, 10.378, 18.555], [-10.207, 12.246, 20.245], [-10.214, 12.305, 16.882], [-11.868, 13.202, 18.601], [-11.853, 15.128, 20.234], [-11.9, 15.085, 16.921], [-5.258, 7.462, 18.587], [-5.269, 9.402, 20.205], [-5.206, 9.365, 16.905], [-6.902, 10.368, 18.54], [-6.931, 12.238, 20.25], [-6.874, 12.331, 16.939], [-8.569, 13.222, 18.592], [-8.582, 15.126, 20.237], [-8.58, 15.09, 16.873], [-1.956, 7.477, 18.642], [-1.946, 9.416, 20.267], [-1.94, 9.361, 16.954], [-3.586, 10.367, 18.596], [-3.606, 12.252, 20.3], [-3.616, 12.311, 16.972], [-5.256, 13.239, 18.653], [-5.28, 15.139, 20.306], [-5.244, 15.111, 16.957], [-0.016, 0.054, 14.587], [-2.183, 4.402, 14.591], [-2.782, 0.337, 14.561], [-4.957, 4.711, 14.612], [-5.523, 0.644, 14.563], [-7.712, 5.081, 14.67], [-8.233, 0.941, 14.561], [-10.462, 5.463, 14.613], [-10.974, 1.249, 14.569], [-12.108, 3.504, 13.897], [-1.099, 2.226, 13.836], [-3.296, 6.665, 13.898], [-3.856, 2.54, 13.834], [-6.046, 6.975, 13.868], [-6.617, 2.871, 13.838], [-7.14, -1.285, 13.832], [-9.362, 3.193, 13.869], [-9.904, -0.952, 13.831], [-11.838, 5.563, 12.334], [-12.389, 1.43, 12.334], [-1.376, 0.159, 12.334], [-3.579, 4.61, 12.334], [-4.13, 0.477, 12.334], [-6.332, 4.927, 12.334], [-6.883, 0.795, 12.334], [-9.085, 5.245, 12.334], [-9.636, 1.113, 12.334], [-10.737, 3.338, 11.576], [-11.288, -0.795, 11.576], [-1.927, 6.517, 11.576], [-2.478, 2.384, 11.576], [-4.68, 6.835, 11.576], [-5.231, 2.702, 11.576], [-5.781, -1.43, 11.576], [-7.984, 3.02, 11.576], [-8.534, -1.113, 11.576], [-10.462, 5.404, 9.966], [-11.012, 1.272, 9.966], [-13.215, 5.722, 9.966], [-2.202, 4.45, 9.966], [-2.753, 0.318, 9.966], [-4.956, 4.768, 9.966], [-5.506, 0.636, 9.966], [-7.708, 5.086, 9.966], [-8.259, 0.954, 9.966], [-9.36, 3.179, 9.201], [-9.911, -0.954, 9.201], [-12.113, 3.497, 9.201], [-1.101, 2.225, 9.201], [-3.304, 6.676, 9.201], [-3.854, 2.543, 9.201], [-6.057, 6.994, 9.201], [-6.607, 2.861, 9.201], [-7.158, -1.272, 9.201], [-9.085, 5.245, 7.664], [-9.636, 1.113, 7.664], [-11.838, 5.563, 7.664], [-12.389, 1.43, 7.664], [-1.376, 0.159, 7.664], [-3.579, 4.61, 7.664], [-4.13, 0.477, 7.664], [-6.332, 4.927, 7.664], [-6.883, 0.795, 7.664], [-7.984, 3.02, 7.0], [-8.534, -1.113, 7.0], [-10.737, 3.338, 7.0], [-11.288, -0.795, 7.0], [-1.927, 6.517, 7.0], [-2.478, 2.384, 7.0], [-4.68, 6.835, 7.0], [-5.231, 2.702, 7.0], [-5.781, -1.43, 7.0]]}, "structure_after_dft": {"cell_A": [[-1.652, 8.583, 0.0], [-11.563, -2.861, 0.0], [0.0, 0.0, 27.306]], "symbols": ["Mo", "Se", "Se", "Mo", "Se", "Se", "Mo", "Se", "Se", "Mo", "Se", "Se", "Mo", "Se", "Se", "Mo", "Se", "Se", "Mo", "Se", "Se", "Mo", "Se", "Se", "Mo", "Se", "Se", "Mo", "Se", "Se", "Mo", "Se", "Se", "Ru", "Ru", "Ru", "Ru", "Ru", "Ru", "Ru", "Ru", "Ru", "Ru", "Ru", "Ru", "Ru", "Ru", "Ru", "Ru", "Ru", "Ru", "Ru", "Ru", "Ru", "Ru", "Ru", "Ru", "Ru", "Ru", "Ru", "Ru", "Ru", "Ru", "Ru", "Ru", "Ru", "Ru", "Ru", "Ru", "Ru", "Ru", "Ru", "Ru", "Ru", "Ru", "Ru", "Ru", "Ru", "Ru", "Ru", "Ru", "Ru", "Ru", "Ru", "Ru", "Ru", "Ru", "Ru", "Ru", "Ru", "Ru", "Ru", "Ru", "Ru", "Ru", "Ru", "Ru", "Ru", "Ru", "Ru", "Ru", "Ru", "Ru", "Ru", "Ru"], "positions_A": [[-11.855, 7.461, 18.554], [-11.799, 9.388, 20.187], [-11.912, 9.393, 16.886], [-13.513, 10.36, 18.611], [-13.491, 12.245, 20.269], [-13.537, 12.218, 16.876], [-8.535, 7.434, 18.492], [-8.533, 9.368, 20.111], [-8.531, 9.326, 16.763], [-10.181, 10.361, 18.486], [-10.192, 12.206, 20.198], [-10.216, 12.284, 16.812], [-11.857, 13.154, 18.562], [-11.83, 15.094, 20.186], [-11.893, 15.046, 16.906], [-5.231, 7.426, 18.541], [-5.258, 9.365, 20.164], [-5.169, 9.33, 16.864], [-6.875, 10.332, 18.478], [-6.915, 12.194, 20.202], [-6.854, 12.316, 16.912], [-8.559, 13.19, 18.556], [-8.56, 15.097, 20.188], [-8.549, 15.056, 16.804], [-1.938, 7.432, 18.599], [-1.93, 9.376, 20.226], [-1.928, 9.32, 16.93], [-3.574, 10.333, 18.563], [-3.584, 12.224, 20.258], [-3.603, 12.299, 16.946], [-5.239, 13.221, 18.627], [-5.263, 15.118, 20.266], [-5.225, 15.069, 16.873], [-0.032, 0.079, 14.598], [-2.173, 4.381, 14.609], [-2.794, 0.35, 14.558], [-4.962, 4.691, 14.642], [-5.531, 0.648, 14.56], [-7.724, 5.081, 14.732], [-8.22, 0.95, 14.56], [-10.478, 5.495, 14.647], [-10.958, 1.234, 14.572], [-12.12, 3.516, 13.985], [-1.097, 2.232, 13.85], [-3.303, 6.665, 13.971], [-3.86, 2.548, 13.851], [-6.057, 6.963, 13.891], [-6.627, 2.884, 13.858], [-7.139, -1.299, 13.853], [-9.375, 3.214, 13.897], [-9.898, -0.954, 13.847], [-11.838, 5.563, 12.339], [-12.389, 1.43, 12.339], [-1.376, 0.159, 12.339], [-3.579, 4.61, 12.339], [-4.13, 0.477, 12.339], [-6.332, 4.927, 12.339], [-6.883, 0.795, 12.339], [-9.085, 5.245, 12.339], [-9.636, 1.113, 12.339], [-10.737, 3.338, 11.606], [-11.288, -0.795, 11.606], [-1.927, 6.517, 11.606], [-2.478, 2.384, 11.606], [-4.68, 6.835, 11.606], [-5.231, 2.702, 11.606], [-5.781, -1.43, 11.606], [-7.984, 3.02, 11.606], [-8.534, -1.113, 11.606], [-10.462, 5.404, 9.994], [-11.012, 1.272, 9.994], [-13.215, 5.722, 9.994], [-2.202, 4.45, 9.994], [-2.753, 0.318, 9.994], [-4.956, 4.768, 9.994], [-5.506, 0.636, 9.994], [-7.708, 5.086, 9.994], [-8.259, 0.954, 9.994], [-9.36, 3.179, 9.226], [-9.911, -0.954, 9.226], [-12.113, 3.497, 9.226], [-1.101, 2.225, 9.226], [-3.304, 6.676, 9.226], [-3.854, 2.543, 9.226], [-6.057, 6.994, 9.226], [-6.607, 2.861, 9.226], [-7.158, -1.272, 9.226], [-9.085, 5.245, 7.691], [-9.636, 1.113, 7.691], [-11.838, 5.563, 7.691], [-12.389, 1.43, 7.691], [-1.376, 0.159, 7.691], [-3.579, 4.61, 7.691], [-4.13, 0.477, 7.691], [-6.332, 4.927, 7.691], [-6.883, 0.795, 7.691], [-7.984, 3.02, 7.006], [-8.534, -1.113, 7.006], [-10.737, 3.338, 7.006], [-11.288, -0.795, 7.006], [-1.927, 6.517, 7.006], [-2.478, 2.384, 7.006], [-4.68, 6.835, 7.006], [-5.231, 2.702, 7.006], [-5.781, -1.43, 7.006]]}}, {"contact_thickness": "10 planes", "contact_strains": [0.0293, -0.0212], "area_A2": 103.97, "weight": 0.5, "values": {"electron_barrier_eV": 0.835, "hole_barrier_eV": 0.97, "work_function_of_slab_underside_eV": 4.846, "vacuum_level_change_on_adding_sheet_eV": -0.257, "rigid_work_of_separation_J_per_m2": 1.5, "spacing_between_outer_planes_A": 2.262}, "largest_force_eV_per_A": 0.018, "structure_from_learned_potential": {"cell_A": [[-1.652, 8.583, 0.0], [-11.563, -2.861, 0.0], [0.0, 0.0, 29.644]], "symbols": ["Mo", "Se", "Se", "Mo", "Se", "Se", "Mo", "Se", "Se", "Mo", "Se", "Se", "Mo", "Se", "Se", "Mo", "Se", "Se", "Mo", "Se", "Se", "Mo", "Se", "Se", "Mo", "Se", "Se", "Mo", "Se", "Se", "Mo", "Se", "Se", "Ru", "Ru", "Ru", "Ru", "Ru", "Ru", "Ru", "Ru", "Ru", "Ru", "Ru", "Ru", "Ru", "Ru", "Ru", "Ru", "Ru", "Ru", "Ru", "Ru", "Ru", "Ru", "Ru", "Ru", "Ru", "Ru", "Ru", "Ru", "Ru", "Ru", "Ru", "Ru", "Ru", "Ru", "Ru", "Ru", "Ru", "Ru", "Ru", "Ru", "Ru", "Ru", "Ru", "Ru", "Ru", "Ru", "Ru", "Ru", "Ru", "Ru", "Ru", "Ru", "Ru", "Ru", "Ru", "Ru", "Ru", "Ru", "Ru", "Ru", "Ru", "Ru", "Ru", "Ru", "Ru", "Ru", "Ru", "Ru", "Ru", "Ru", "Ru", "Ru", "Ru", "Ru", "Ru", "Ru", "Ru", "Ru", "Ru", "Ru", "Ru", "Ru", "Ru", "Ru", "Ru", "Ru", "Ru", "Ru", "Ru", "Ru"], "positions_A": [[-11.865, 7.492, 20.923], [-11.827, 9.41, 22.575], [-11.908, 9.422, 19.268], [-13.53, 10.376, 20.985], [-13.506, 12.272, 22.643], [-13.54, 12.254, 19.304], [-8.563, 7.473, 20.878], [-8.548, 9.4, 22.512], [-8.553, 9.369, 19.156], [-10.203, 10.38, 20.894], [-10.208, 12.249, 22.584], [-10.213, 12.308, 19.222], [-11.868, 13.205, 20.939], [-11.854, 15.131, 22.572], [-11.899, 15.087, 19.259], [-5.258, 7.464, 20.926], [-5.268, 9.405, 22.544], [-5.207, 9.367, 19.243], [-6.902, 10.37, 20.879], [-6.93, 12.24, 22.589], [-6.875, 12.333, 19.277], [-8.568, 13.225, 20.931], [-8.582, 15.13, 22.577], [-8.58, 15.093, 19.214], [-1.956, 7.48, 20.979], [-1.946, 9.419, 22.604], [-1.94, 9.364, 19.29], [-3.586, 10.37, 20.933], [-3.606, 12.254, 22.636], [-3.616, 12.314, 19.309], [-5.256, 13.242, 20.99], [-5.28, 15.142, 22.644], [-5.245, 15.114, 19.295], [-0.017, 0.052, 16.923], [-2.184, 4.403, 16.928], [-2.784, 0.336, 16.898], [-4.958, 4.712, 16.948], [-5.524, 0.643, 16.9], [-7.713, 5.08, 17.006], [-8.233, 0.94, 16.897], [-10.462, 5.462, 16.949], [-10.974, 1.248, 16.906], [-12.108, 3.503, 16.233], [-1.1, 2.225, 16.171], [-3.297, 6.665, 16.234], [-3.856, 2.54, 16.17], [-6.047, 6.975, 16.204], [-6.617, 2.871, 16.173], [-7.14, -1.286, 16.168], [-9.363, 3.192, 16.205], [-9.905, -0.952, 16.166], [-11.838, 5.563, 14.672], [-12.389, 1.43, 14.672], [-1.376, 0.159, 14.672], [-3.579, 4.61, 14.672], [-4.13, 0.477, 14.672], [-6.332, 4.927, 14.672], [-6.883, 0.795, 14.672], [-9.085, 5.245, 14.672], [-9.636, 1.113, 14.672], [-10.737, 3.338, 13.908], [-11.288, -0.795, 13.908], [-1.927, 6.517, 13.908], [-2.478, 2.384, 13.908], [-4.68, 6.835, 13.908], [-5.231, 2.702, 13.908], [-5.781, -1.43, 13.908], [-7.984, 3.02, 13.908], [-8.534, -1.113, 13.908], [-10.462, 5.404, 12.315], [-11.012, 1.272, 12.315], [-13.215, 5.722, 12.315], [-2.202, 4.45, 12.315], [-2.753, 0.318, 12.315], [-4.956, 4.768, 12.315], [-5.506, 0.636, 12.315], [-7.708, 5.086, 12.315], [-8.259, 0.954, 12.315], [-9.36, 3.179, 11.559], [-9.911, -0.954, 11.559], [-12.113, 3.497, 11.559], [-1.101, 2.225, 11.559], [-3.304, 6.676, 11.559], [-3.854, 2.543, 11.559], [-6.057, 6.994, 11.559], [-6.607, 2.861, 11.559], [-7.158, -1.272, 11.559], [-9.085, 5.245, 9.969], [-9.636, 1.113, 9.969], [-11.838, 5.563, 9.969], [-12.389, 1.43, 9.969], [-1.376, 0.159, 9.969], [-3.579, 4.61, 9.969], [-4.13, 0.477, 9.969], [-6.332, 4.927, 9.969], [-6.883, 0.795, 9.969], [-7.984, 3.02, 9.201], [-8.534, -1.113, 9.201], [-10.737, 3.338, 9.201], [-11.288, -0.795, 9.201], [-1.927, 6.517, 9.201], [-2.478, 2.384, 9.201], [-4.68, 6.835, 9.201], [-5.231, 2.702, 9.201], [-5.781, -1.43, 9.201], [-7.708, 5.086, 7.663], [-8.259, 0.954, 7.663], [-10.462, 5.404, 7.663], [-11.012, 1.272, 7.663], [-13.215, 5.722, 7.663], [-2.202, 4.45, 7.663], [-2.753, 0.318, 7.663], [-4.956, 4.768, 7.663], [-5.506, 0.636, 7.663], [-6.607, 2.861, 7.0], [-7.158, -1.272, 7.0], [-9.36, 3.179, 7.0], [-9.911, -0.954, 7.0], [-12.113, 3.497, 7.0], [-1.101, 2.225, 7.0], [-3.304, 6.676, 7.0], [-3.854, 2.543, 7.0], [-6.057, 6.994, 7.0]]}, "structure_after_dft": {"cell_A": [[-1.652, 8.583, 0.0], [-11.563, -2.861, 0.0], [0.0, 0.0, 29.644]], "symbols": ["Mo", "Se", "Se", "Mo", "Se", "Se", "Mo", "Se", "Se", "Mo", "Se", "Se", "Mo", "Se", "Se", "Mo", "Se", "Se", "Mo", "Se", "Se", "Mo", "Se", "Se", "Mo", "Se", "Se", "Mo", "Se", "Se", "Mo", "Se", "Se", "Ru", "Ru", "Ru", "Ru", "Ru", "Ru", "Ru", "Ru", "Ru", "Ru", "Ru", "Ru", "Ru", "Ru", "Ru", "Ru", "Ru", "Ru", "Ru", "Ru", "Ru", "Ru", "Ru", "Ru", "Ru", "Ru", "Ru", "Ru", "Ru", "Ru", "Ru", "Ru", "Ru", "Ru", "Ru", "Ru", "Ru", "Ru", "Ru", "Ru", "Ru", "Ru", "Ru", "Ru", "Ru", "Ru", "Ru", "Ru", "Ru", "Ru", "Ru", "Ru", "Ru", "Ru", "Ru", "Ru", "Ru", "Ru", "Ru", "Ru", "Ru", "Ru", "Ru", "Ru", "Ru", "Ru", "Ru", "Ru", "Ru", "Ru", "Ru", "Ru", "Ru", "Ru", "Ru", "Ru", "Ru", "Ru", "Ru", "Ru", "Ru", "Ru", "Ru", "Ru", "Ru", "Ru", "Ru", "Ru", "Ru", "Ru"], "positions_A": [[-11.856, 7.474, 20.894], [-11.803, 9.402, 22.523], [-11.917, 9.402, 19.219], [-13.518, 10.372, 20.947], [-13.493, 12.259, 22.603], [-13.542, 12.23, 19.213], [-8.537, 7.445, 20.834], [-8.539, 9.379, 22.45], [-8.531, 9.337, 19.102], [-10.184, 10.372, 20.82], [-10.199, 12.22, 22.531], [-10.212, 12.3, 19.151], [-11.862, 13.173, 20.894], [-11.832, 15.106, 22.525], [-11.893, 15.072, 19.238], [-5.235, 7.432, 20.881], [-5.26, 9.374, 22.502], [-5.169, 9.342, 19.204], [-6.88, 10.342, 20.819], [-6.92, 12.204, 22.542], [-6.859, 12.318, 19.248], [-8.56, 13.203, 20.895], [-8.562, 15.107, 22.529], [-8.552, 15.066, 19.144], [-1.942, 7.442, 20.935], [-1.93, 9.385, 22.565], [-1.93, 9.336, 19.268], [-3.574, 10.345, 20.906], [-3.586, 12.236, 22.597], [-3.608, 12.304, 19.281], [-5.244, 13.226, 20.965], [-5.265, 15.125, 22.603], [-5.231, 15.074, 19.213], [-0.035, 0.068, 16.939], [-2.17, 4.395, 16.943], [-2.797, 0.343, 16.9], [-4.956, 4.711, 16.976], [-5.534, 0.644, 16.895], [-7.723, 5.081, 17.057], [-8.218, 0.953, 16.896], [-10.483, 5.466, 16.994], [-10.955, 1.247, 16.909], [-12.123, 3.518, 16.273], [-1.098, 2.231, 16.169], [-3.306, 6.67, 16.264], [-3.856, 2.548, 16.173], [-6.061, 6.966, 16.205], [-6.617, 2.882, 16.178], [-7.151, -1.298, 16.176], [-9.368, 3.21, 16.206], [-9.904, -0.958, 16.17], [-11.838, 5.563, 14.673], [-12.389, 1.43, 14.673], [-1.376, 0.159, 14.673], [-3.579, 4.61, 14.673], [-4.13, 0.477, 14.673], [-6.332, 4.927, 14.673], [-6.883, 0.795, 14.673], [-9.085, 5.245, 14.673], [-9.636, 1.113, 14.673], [-10.737, 3.338, 13.924], [-11.288, -0.795, 13.924], [-1.927, 6.517, 13.924], [-2.478, 2.384, 13.924], [-4.68, 6.835, 13.924], [-5.231, 2.702, 13.924], [-5.781, -1.43, 13.924], [-7.984, 3.02, 13.924], [-8.534, -1.113, 13.924], [-10.462, 5.404, 12.341], [-11.012, 1.272, 12.341], [-13.215, 5.722, 12.341], [-2.202, 4.45, 12.341], [-2.753, 0.318, 12.341], [-4.956, 4.768, 12.341], [-5.506, 0.636, 12.341], [-7.708, 5.086, 12.341], [-8.259, 0.954, 12.341], [-9.36, 3.179, 11.57], [-9.911, -0.954, 11.57], [-12.113, 3.497, 11.57], [-1.101, 2.225, 11.57], [-3.304, 6.676, 11.57], [-3.854, 2.543, 11.57], [-6.057, 6.994, 11.57], [-6.607, 2.861, 11.57], [-7.158, -1.272, 11.57], [-9.085, 5.245, 9.996], [-9.636, 1.113, 9.996], [-11.838, 5.563, 9.996], [-12.389, 1.43, 9.996], [-1.376, 0.159, 9.996], [-3.579, 4.61, 9.996], [-4.13, 0.477, 9.996], [-6.332, 4.927, 9.996], [-6.883, 0.795, 9.996], [-7.984, 3.02, 9.232], [-8.534, -1.113, 9.232], [-10.737, 3.338, 9.232], [-11.288, -0.795, 9.232], [-1.927, 6.517, 9.232], [-2.478, 2.384, 9.232], [-4.68, 6.835, 9.232], [-5.231, 2.702, 9.232], [-5.781, -1.43, 9.232], [-7.708, 5.086, 7.7], [-8.259, 0.954, 7.7], [-10.462, 5.404, 7.7], [-11.012, 1.272, 7.7], [-13.215, 5.722, 7.7], [-2.202, 4.45, 7.7], [-2.753, 0.318, 7.7], [-4.956, 4.768, 7.7], [-5.506, 0.636, 7.7], [-6.607, 2.861, 6.996], [-7.158, -1.272, 6.996], [-9.36, 3.179, 6.996], [-9.911, -0.954, 6.996], [-12.113, 3.497, 6.996], [-1.101, 2.225, 6.996], [-3.304, 6.676, 6.996], [-3.854, 2.543, 6.996], [-6.057, 6.994, 6.996]]}}], "notes_on_the_results": {"notes": ["the sheet is chemically bound, by over 1 J/m², so mixed states may lie in its gap, and the barriers only say where the free sheet's edges would lie"]}, "run_times": ["starting structure from the learned potential PET-MAD, 2 runs (105 to 123 atoms): 73 to 80 s each on 16 vCPUs (AMD EPYC).", "r²SCAN+rVV10 relaxation in our DFT code, 2 runs (105 to 123 atoms): 496 to 612 s each on 60 vCPUs (AMD EPYC, Intel Xeon).", "r²SCAN+rVV10 single point in our DFT code, 2 runs (105 to 123 atoms): 216 to 255 s each on 60 vCPUs (Intel Xeon).", "r²SCAN+rVV10 single points on the whole and its two parts in our DFT code, 2 runs (105 to 123 atoms): 165 to 256 s each on 60 vCPUs (AMD EPYC, Intel Xeon)."]}